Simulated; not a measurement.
{"material": "amorphous Ti₈₄Pb₈W₈ oxide", "nominal_atomic_percent": {"O": 66.67, "Pb": 2.67, "Ti": 28.0, "W": 2.67}, "how_its_cells_were_made": "The learned potential PET-MAD-S 1.6 cooled 6 melts of about 100 atoms (starting temperature 2800 to 3400 K) at 63 to 75 K/ps, with its pressure corrected to DFT's, to 45% of their starting temperature, and then to 300 K in a few ps. VASP, in r²SCAN+rVV10 without spin, then relaxed each glass's atoms and volume at 0 K. Springs kept the hot anions from pairing. So fast a quench leaves more disorder than a real glass has, and the composition may really crystallise or unmix.", "cell": "Number 2 of 6. One cell's values scatter about the glass's.", "atoms_in_the_cell": {"O": 67, "Pb": 3, "Ti": 29, "W": 2}, "structure": {"method": "A learned potential's quench, last relaxed in r²SCAN+rVV10 by our DFT code.", "cubic_cell_side_angstrom": 10.654, "positions_angstrom": {"O": [[1.25, 8.71, 8.72], [9.4, 3.11, 7.06], [4.61, 3.4, 2.0], [10.62, 1.58, 0.42], [0.48, 6.52, 4.82], [9.42, 9.07, 0.72], [3.91, 5.87, 8.6], [7.3, 0.05, 4.4], [4.68, 9.91, 9.01], [10.02, 4.34, 0.49], [3.74, 8.14, 7.28], [6.64, 5.49, 2.03], [3.2, 8.13, 10.08], [0.27, 3.17, 2.97], [7.64, 7.96, 2.45], [6.9, 6.39, 4.44], [3.74, 5.67, 5.88], [7.4, 9.55, 7.94], [9.43, 6.79, 6.64], [2.24, 3.62, 0.66], [1.55, 6.16, 9.76], [1.0, 4.1, 5.51], [4.52, 3.66, 6.97], [2.54, 2.15, 6.47], [8.97, 2.15, 4.46], [0.33, 7.02, 0.98], [7.75, 2.9, 1.62], [2.45, 8.34, 2.19], [1.41, 6.28, 7.15], [9.43, 0.13, 6.58], [5.71, 9.87, 6.22], [8.54, 6.27, 0.5], [7.09, 10.08, 0.09], [5.77, 1.03, 2.83], [3.94, 10.14, 0.8], [6.89, 4.66, 6.64], [9.09, 4.8, 5.3], [10.07, 5.06, 8.54], [4.39, 6.11, 3.28], [8.11, 1.89, 9.5], [2.95, 1.33, 9.77], [4.4, 3.61, 9.93], [9.39, 5.62, 2.83], [4.76, 1.34, 5.11], [10.1, 8.4, 3.4], [6.68, 3.1, 4.25], [9.63, 10.24, 9.03], [3.44, 3.57, 4.18], [1.99, 3.76, 8.51], [2.83, 1.47, 1.91], [8.63, 0.62, 1.93], [6.25, 8.0, 9.45], [3.42, 5.83, 0.83], [1.44, 10.04, 0.38], [8.27, 8.47, 5.48], [5.66, 1.57, 0.16], [9.33, 7.54, 9.19], [0.79, 10.65, 2.71], [6.18, 7.0, 7.0], [1.72, 5.36, 2.9], [3.44, 10.22, 3.73], [2.25, 10.65, 7.87], [0.63, 9.12, 6.07], [5.35, 8.52, 3.94], [0.28, 1.4, 8.08], [5.29, 7.87, 1.34], [7.41, 1.64, 6.76]], "Pb": [[5.18, 1.47, 7.47], [0.55, 1.58, 4.71], [3.01, 7.63, 4.69]], "Ti": [[5.42, 10.38, 4.34], [8.29, 4.8, 1.58], [0.23, 4.96, 3.86], [8.02, 3.33, 5.79], [5.06, 2.53, 3.71], [7.77, 1.55, 3.26], [5.5, 8.66, 7.75], [10.14, 6.09, 10.04], [10.13, 8.02, 5.23], [4.01, 2.28, 0.47], [7.67, 6.31, 6.0], [7.76, 10.05, 6.16], [9.44, 7.6, 1.94], [0.42, 10.05, 7.7], [8.38, 9.0, 9.54], [2.74, 9.97, 9.59], [2.92, 3.89, 5.87], [5.5, 9.15, 10.63], [2.22, 7.23, 0.73], [10.39, 10.59, 1.16], [3.44, 4.83, 2.44], [10.53, 5.24, 6.82], [5.0, 5.42, 7.13], [0.53, 3.13, 1.15], [2.95, 4.68, 9.79], [7.41, 1.4, 0.4], [8.99, 1.55, 7.9], [2.42, 7.24, 8.28], [1.98, 1.95, 8.21]], "W": [[2.62, 10.32, 2.13], [6.09, 7.12, 2.81]]}}, "density": {"method": "The volume that VASP's r²SCAN+rVV10 gave after the learned potential's quench.", "known_error": "It was 4% from the measured density (root mean square) in 45 oxide glasses and dense films.", "g_per_cm3": 4.74}, "thermal_conductivity": {"method": "Calculated by the harmonic theory of Allen and Feldman, in r²SCAN+rVV10 without spin, by our plane-wave PAW DFT code. That relaxed the cell's atoms again at its volume, to 0.003 eV/Å, and found its force constants by perturbation theory, at 500 eV and Γ. They were interpolated to 4×4×4 wavevectors, with the long-ranged forces of the Born charges. A mode's diffusivity sums its couplings to the others by the heat flux, and we gave that sum's delta function a Gaussian's standard deviation of 1.2 meV, which is four spacings of the lower half of the modes. The modes have Bose–Einstein statistics, and the structure is frozen at every temperature. Anharmonicity, the long free paths of sound waves, any electrons' heat and a film's interfaces are left out.", "known_error": "It usually reads low, and it failed its check on films. For about 55 bulk oxide glasses at room temperature, it gave a median 0.8 of the measured value, and 0.65 to 1.1 for eight in ten. About a quarter of those were measured as diffusivities, which we multiplied by our own heat capacities. For 19 oxide and nitride films the median was 0.8 too, but that range was 0.5 to 1.6, and it predicted the changes between one laboratory's films no better than assuming none. In–Zn and In–Ga–Zn oxides read 0.45 to 0.75, and no oxide of Hf or Zr could be checked. Other temperatures are nearly unchecked, and the cold values can be much lower still, as Si₃N₄'s was at 100 K.", "at_300_k_w_per_m_k": 0.985, "along_x_y_and_z_at_300_k_w_per_m_k": [0.995, 0.985, 0.975], "by_temperature_w_per_m_k": {"100 K": 0.431, "150 K": 0.641, "200 K": 0.795, "250 K": 0.905, "300 K": 0.985, "400 K": 1.08, "500 K": 1.14, "600 K": 1.18}}, "dielectric_response": {"method": "Perturbation theory in r²SCAN+rVV10 by our DFT code, on a shifted 2×2×2 mesh, with the ions' part from the harmonic modes at Γ. One soft mode can dominate that part in a cell.", "known_error": "These weren't themselves checked against measurements. In 356 oxide cells both constants were a median 2% above those of a method in VASP, whose static constant erred by about 25% against measured oxides. That one was 1.6 to 1.8 times too high for five of nine films with much La or Zr, and only 0.4 to 0.6 of the four highest measured constants, those of Nb₂O₅, SrTa₂O₆, LaLuO₃ and a bismuth borate.", "electronic_dielectric_constant": 5.56, "static_dielectric_constant": 35.4, "mean_born_charges_e": {"O": -2.7, "Pb": 3.53, "Ti": 5.32, "W": 8.07}}, "run_times": ["r²SCAN+rVV10 relaxation, perturbation theory with a field and Allen–Feldman sums in our DFT code (101 atoms): 521 s on 16 vCPUs (AMD EPYC)."]}